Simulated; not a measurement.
{"formula": "Hf3NiIr2ZnGa2", "space_group": "Amm2", "property": "electric field gradients and quadrupole couplings", "method": {"name": "r²SCAN", "program": "our DFT code", "known_error": "These runs use's own PAW data, which differ from the ground state's."}, "notes": ["The gradients are for atoms at rest. Vzz is the tensor's principal value of largest size. A coupling is the size of eQVzz/h, for the isotope's tabulated quadrupole moment Q (Stone, IAEA, INDC(NDS)-0833, 2021). A site's number counts its element's sites in the structure's order.", "Spin–orbit coupling is left out, which can move the gradients at and beside Hf and Ir. In our tests it moved some heavy elements' by next to nothing, and Bi's in Bi₂Se₃ by over half."], "caution": "Some of these results are doubtful; see the notes after them.", "structure": {"cell": {"a": 3.225, "b": 12.5, "c": 7.233}, "sites": [["Hf", "2a", 0, 0, 0], ["Hf", "4d", 0, 0.1936, 0.4062], ["Ni", "2a", 0, 0, 0.6083], ["Ir", "4e", 0.5, 0.1685, 0.1021], ["Zn", "2b", 0.5, 0, 0.3418], ["Ga", "4e", 0.5, 0.1291, 0.7331]], "relaxed_in": "r²SCAN", "starting_structure": "a calculated one from the Open Quantum Materials Database"}, "values": {"sites": {"Hf1": {"Vzz_1e21_V_per_m2": 16.6, "asymmetry": 0.21, "isotope": "177Hf", "quadrupole_coupling_size_MHz": 1350, "highest_NQR_line_MHz": 288}, "Hf2": {"Vzz_1e21_V_per_m2": 16.8, "asymmetry": 0.36, "isotope": "177Hf", "quadrupole_coupling_size_MHz": 1373, "highest_NQR_line_MHz": 290}, "Ni": {"Vzz_1e21_V_per_m2": 3.71, "asymmetry": 0.51, "isotope": "61Ni", "quadrupole_coupling_size_MHz": 14.5, "highest_NQR_line_MHz": 7.58}, "Ir": {"Vzz_1e21_V_per_m2": 35.4, "asymmetry": 0.08, "Vzz_axis": "along a", "isotope": "191Ir", "quadrupole_coupling_size_MHz": 699, "highest_NQR_line_MHz": 350}, "Zn": {"Vzz_1e21_V_per_m2": 2.57, "asymmetry": 0.35, "isotope": "67Zn", "quadrupole_coupling_size_MHz": 7.57, "highest_NQR_line_MHz": 2.22}, "Ga": {"Vzz_1e21_V_per_m2": 3.61, "asymmetry": 0.68, "isotope": "69Ga", "quadrupole_coupling_size_MHz": 14.9, "highest_NQR_line_MHz": 8.01}}}, "ground_state": {"method": "r²SCAN", "program": "our DFT code", "energy_above_hull_meV_per_atom": 31, "magnetic_order": "none"}, "notes_on_the_results": {"notes": ["By Löwdin's projections in our DFT code, Ir's d orbitals hold 8.00 electrons, and dxy + dx²−y² − (dxz + dyz)/2 − dz² is +0.08, with z along the axis of Vzz. These counts move charge from anions to cations, so they compare only between sites with like neighbours, and to about 0.03 electron. A positive imbalance makes Vzz more positive, but uneven p orbitals, which aren't counted, often outweigh it.", "The gradient at Ir is less sure than the known error says.", "The gradient at Ni is less sure than the known error says. In our repeats of gradients over 0.3 × 10²¹ V/m² that passed our other checks, our DFT code's and VASP's sizes differed by over a quarter at 17 of 48 sites of Ni, against 4% of the sites of most other elements.", "At Hf1, Hf2, Ni, Zn and Ga, a coarser mesh of k-points may change the gradient by up to a quarter, or by 0.04 × 10²¹ V/m² where it is small."]}, "run_times": {"this_property": ["Our DFT code, r²SCAN single point with electric field gradients (9 atoms, 2,688 k-points): 1.8 min on 16 vCPUs (Intel Xeon).", "Our DFT code, r²SCAN single point with electric field gradients on a coarser k-mesh as a check (9 atoms, 1,344 k-points): 1.8 min on 4 vCPUs (Intel Xeon).", "Our DFT code, r²SCAN single point (9 atoms, 600 k-points): 84 s on 4 vCPUs (AMD EPYC).", "Together these used 41 vCPU-minutes."]}}